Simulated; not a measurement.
{"formula": "Sr2CuO2Cl2", "space_group": "I4/mmm", "property": "relaxed structure and ground state", "method": {"name": "PBE", "program": "dft", "in_general": "The crystal is relaxed with density functional theory in a plane-wave PAW code, using PBE, a GGA functional, with spin. DFT starts from a learned potential's guess (PET-MAD or PET-OMat) where that lies near the starting structure, and from the starting structure too where the guess goes far. A few collinear magnetic orders are tried wherever a moment survives, and the relaxation keeps the starting symmetry unless such an order lowers it. All this is at 0 K, for perfectly ordered crystals, without zero-point energy, spin–orbit coupling, a Hubbard U or long-range dispersion forces."}, "values": {"volume_Å3_per_atom": 18.36, "density_g_per_cm3": 4.41, "formation_energy_eV_per_atom": -2.089, "band_gap_eV": 0.0, "magnetic_order": "none"}, "structure": {"cell": {"a": 3.982, "c": 16.212}, "sites": [["Sr", "4e", 0, 0, 0.3947], ["Cu", "2a", 0, 0, 0], ["O", "4c", 0, 0.5, 0], ["Cl", "4e", 0, 0, 0.1807]], "relaxed_in": "PBE", "starting_structure": "a measured one from the Crystallography Open Database", "before_relaxation": {"space_group": "I4/mmm", "cell": {"a": 3.975, "c": 15.618}, "sites": [["Sr", "4e", 0, 0, 0.3922], ["Cu", "2a", 0, 0, 0], ["O", "4c", 0, 0.5, 0], ["Cl", "4e", 0, 0, 0.1832]]}}, "measured": ["Measured at an unlisted temperature: a = 3.975 Å and c = 15.618 Å (Grande and Müller-Buschbaum, Zeitschrift für anorganische und allgemeine Chemie, 1975; COD 2002194). The relaxed volume is 4.2% larger. In the measured cell, the relaxed fractional coordinates put every atom within 0.04 Å of its measured place."], "notes_on_the_results": {"notes": ["Relaxed Sr₂CuO₂Cl₂: space group I4/mmm, 7 atoms in the primitive cell, 18.36 Å³ per atom, 4.41 g/cm³", "Neighbours: Sr has 4 O at 2.62 Å, 5 Cl (4 at 3.07 and 1 at 3.47 Å), 4 Cu at 3.29 Å and 1 Sr at 3.42 Å. Cu has 4 O at 1.99 Å and 2 Cl at 2.93 Å [CuO₄Cl₂ octahedron, uneven bonds]. O has 2 Cu at 1.99 Å (180° apart) and 4 Sr at 2.62 Å. Cl has 1 Cu at 2.93 Å and 5 Sr (4 at 3.07 and 1 at 3.47 Å). The shortest Cu–Cu distance is 3.98 Å.", "The strongest bonds, judged by their lengths, form a three-dimensional network, which would be layers without the Sr–Cl bonds of 3.47 Å or more.", "Formation energy: −2.089 eV per atom, from fcc Sr (space group Fm-3m), fcc Cu (space group Fm-3m), O₂ molecules and Cl₂ molecules.", "Magnetism: no moments. Weak ones appear on a coarse mesh of k-points, but not on the finest.", "Band gap (PBE): none, so it is a metal. The density of states at the Fermi level, averaged over about 0.1 eV, is 0.12 per eV per atom."]}, "run_times": {"this_calculation": ["PBE single point, 9 runs: from 5 s (7 atoms, 64 k-points, spin-polarised) to 21 s (14 atoms, 100 k-points, spin-polarised, light settings) on 4 vCPUs (Intel Xeon), summing to 83 s.", "PBE relaxation, 3 runs (7 atoms, 400 k-points, spin-polarised): from 25 s (7 steps) to 29 s (3 steps) on 4 vCPUs (Intel Xeon), summing to 83 s.", "PBE relaxation, 2 runs (7 atoms, 675 k-points, spin-polarised, 4 steps): 5 to 11 s each on 16 vCPUs (AMD EPYC).", "PBE single point with band energies (7 atoms, 400 k-points, bands at 157 k-points): 15 s on 4 vCPUs (Intel Xeon).", "Together these used 16 vCPU-minutes."]}}